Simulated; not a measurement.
{"formula": "CaLa7Mn8O24", "space_group": "Pm", "property": "band gap", "method": {"name": "HSE06, without phonons or spin–orbit coupling", "program": "dft", "known_error": "In our tests HSE06 and r²SCAN disagreed on which magnets are half-metals, as on Co₂MnSi and Co₂FeSi, and we have no test of one spin's gap against measurement."}, "notes": ["HSE06 exaggerates a metal's splitting of the spins, and can make a half-metal of one that really has no such gap, or no moments.", "The calculation keeps the crystal's symmetry, so it could miss a gap that needs orbitals or charges to order, or atoms to pair.", "The remaining notes are on the crystal's structure and ground state.", "r²SCAN+U can choose the wrong magnetic order, or give one to a crystal that really has none."], "caution": "The crystal's structure or ground state is in some doubt; see the notes after the results.", "values": {"band_gap_eV": 0.0, "gap_of_one_spin_eV": 5.01, "sizes_of_the_largest_moments_within_atomic_spheres_μB": {"Mn": 3.45}}, "structure": {"cell": {"a": 7.8, "b": 7.803, "c": 7.823, "beta": 89.96}, "sites": [["Ca", "1a", -0.0044, 0, 0.0013], ["La", "1a", -0.003, 0, 0.5142], ["La", "1a", 0.4913, 0, 0.51], ["La", "1a", 0.5005, 0, 0.0139], ["La", "1b", 0.4667, 0.5, 0.0324], ["La", "1b", 0.4733, 0.5, 0.5376], ["La", "1b", 0.9687, 0.5, 0.5361], ["La", "1b", 0.9731, 0.5, 0.0407], ["Mn", "2c", 0.2305, 0.2476, 0.2717], ["Mn", "2c", 0.2319, 0.2482, 0.7754], ["Mn", "2c", 0.7339, 0.2484, 0.2727], ["Mn", "2c", 0.7353, 0.2484, 0.7763], ["O", "1a", 0.1883, 0, 0.2425], ["O", "1a", 0.2619, 0, 0.8114], ["O", "1a", 0.6954, 0, 0.7418], ["O", "1a", 0.7561, 0, 0.3209], ["O", "1b", 0.2078, 0.5, 0.7361], ["O", "1b", 0.2716, 0.5, 0.303], ["O", "1b", 0.7031, 0.5, 0.2333], ["O", "1b", 0.7692, 0.5, 0.8062], ["O", "2c", 0.2087, 0.2896, 0.0259], ["O", "2c", 0.2586, 0.2137, 0.5212], ["O", "2c", 0.4832, 0.2831, 0.8008], ["O", "2c", 0.4831, 0.2134, 0.247], ["O", "2c", 0.706, 0.2882, 0.5244], ["O", "2c", 0.7625, 0.2097, 0.0248], ["O", "2c", 0.9815, 0.2894, 0.3032], ["O", "2c", 0.9837, 0.2178, 0.7441]], "relaxed_in": "r²SCAN+U (U = 1.7 eV on Mn)", "starting_structure": "a guess, made by putting other elements into another crystal's structure, and relaxing or resizing it with learned potentials"}, "ground_state": {"method": "r²SCAN+U", "program": "dft", "energy_above_hull_meV_per_atom": 0, "band_gap_eV": 0.0, "magnetic_order": "ferromagnetic", "kind_of_order_is_decided_in_this_method": false}, "notes_on_the_results": {"notes": ["It is a half-metal in HSE06: the minority spin has a gap of 5.01 eV, with the Fermi level about 2.9 eV above the gap's lower edge.", "In r²SCAN+U it is a half-metal too.", "The remaining notes are on the crystal's structure and ground state.", "The crystal comes out as a metal with its U, which suits insulators: a U favours moments, and an order of charges or orbitals that would open a gap can be missed."]}, "run_times": {"this_property": ["HSE06 single point with band energies, 2 runs (40 atoms, 36 k-points, bands at 7 k-points, spin-polarised): 4.8 to 5.4 min each on 32 vCPUs (AMD EPYC).", "PBEsol+U single point, 6 runs (40 atoms, 8 k-points, spin-polarised): 21 to 27 s each on 4 vCPUs (AMD EPYC), summing to 2.6 min.", "PBEsol+U search for the lowest filling of the orbitals (40 atoms, 8 k-points, spin-polarised, light settings): 8.6 min on 4 vCPUs (AMD EPYC).", "Together these used 6.2 vCPU-hours."]}}